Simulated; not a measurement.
{"formula": "ScGaO3", "space_group": "C2/c", "property": "infrared spectrum", "method": {"name": "r²SCAN, from the harmonic vibrations at Γ and the Born charges", "program": "dft", "known_error": "In our tests of r²SCAN on 200 measured infrared and Raman lines of 41 crystals, half of the frequencies were within 1.6% and nine in ten within 7%, soft ones worst, but no intensity was compared with a measurement."}, "notes": ["By symmetry, the optical modes are 14Ag + 16Bg, seen in Raman spectra alone; and 13Au + 14Bu, seen in infrared spectra alone.", "The lines are at their harmonic, transverse frequencies. Stability away from Γ wasn't calculated. Only some are described one by one, mostly the strongest. Intensities are areas, averaged over directions and for a mole of the formula as it's written. A relative one has the largest as 100, and is null where symmetry forbids the line. Brackets give the direction of the field that is absorbed. Only the main shares of the kinetic energy are given. A line with no motion named may still stretch bonds.", "The remaining notes are on the crystal's structure and ground state.", "The gap in r²SCAN is typically 20 to 30% too narrow, by our tests."], "caution": "Some of these results are doubtful; see the notes after them.", "values": {"infrared_active_lines": 27, "strongest_line_cm-1": 379, "its_intensity_km_per_mol": 727, "total_intensity_km_per_mol": 4266, "highest_polar_longitudinal_frequency_cm-1": 775, "lines": [{"frequency_cm-1": 91, "symmetry": "Bg", "relative_intensity": null, "raman_active": true, "kinetic_energy": "Ga 60%, Sc 24%, O 16%"}, {"frequency_cm-1": 229, "symmetry": "Bu (⊥ b)", "relative_intensity": 33, "raman_active": false, "kinetic_energy": "O 68%, Ga 20%"}, {"frequency_cm-1": 322, "symmetry": "Bu (⊥ b)", "relative_intensity": 52, "raman_active": false, "kinetic_energy": "Sc 50%, O 46%"}, {"frequency_cm-1": 344, "symmetry": "Au (∥ b)", "relative_intensity": 27, "raman_active": false, "kinetic_energy": "O 64%, Sc 23%"}, {"frequency_cm-1": 362, "symmetry": "Bu (⊥ b)", "relative_intensity": 66, "raman_active": false, "kinetic_energy": "O 65%, Sc 31%"}, {"frequency_cm-1": 379, "symmetry": "Au (∥ b)", "relative_intensity": 100, "raman_active": false, "kinetic_energy": "O 63%, Sc 32%"}, {"frequency_cm-1": 380, "symmetry": "Bu (⊥ b)", "relative_intensity": 25, "raman_active": false, "kinetic_energy": "O 51%, Sc 37%"}, {"frequency_cm-1": 513, "symmetry": "Bu (⊥ b)", "relative_intensity": 90, "raman_active": false, "kinetic_energy": "O 87%", "motion": "stretches Ga–O"}, {"frequency_cm-1": 596, "symmetry": "Bu (⊥ b)", "relative_intensity": 77, "raman_active": false, "kinetic_energy": "O 88%", "motion": "stretches Ga–O"}, {"frequency_cm-1": 746, "symmetry": "Ag", "relative_intensity": null, "raman_active": true, "kinetic_energy": "O 95%", "motion": "stretches Ga–O"}], "all_absorbing_lines_cm-1": [140, 171, 187, 210, 223, 229, 247, 278, 279, 318, 322, 344, 362, 379, 380, 410, 417, 422, 513, 532, 595, 596, 619, 628, 688, 713, 713], "their_relative_intensities": [1, 3, 0, 6, 12, 33, 0, 2, 0, 4, 52, 27, 66, 100, 25, 4, 19, 12, 90, 2, 12, 77, 12, 3, 11, 4, 12]}, "structure": {"cell": {"a": 9.753, "b": 9.09, "c": 5.386, "beta": 100.11}, "sites": [["Sc", "4e", 0, 0.0962, 0.25], ["Sc", "4e", 0, 0.7189, 0.25], ["Ga", "8f", 0.1952, 0.4077, 0.3], ["O", "8f", 0.1113, 0.0919, 0.6246], ["O", "8f", 0.1132, 0.2548, 0.1121], ["O", "8f", 0.1381, 0.4243, 0.6118]], "relaxed_in": "r²SCAN", "starting_structure": "a calculated one from the Alexandria database"}, "ground_state": {"method": "r²SCAN", "program": "dft", "energy_above_hull_meV_per_atom": 7, "magnetic_order": "none"}, "notes_on_the_results": {"notes": ["The second strongest line, at 513 cm⁻¹, is 90% as strong as the strongest, so a small error could make them change places.", "The Born charges, as means over directions and each element's atoms, are 3.80 for Sc, 2.97 for Ga and −2.26 for O.", "The remaining notes are on the crystal's structure and ground state.", "The crystal lies 7 meV per atom above another structure of this formula, one from the Materials Project in space group P6_3cm."]}, "run_times": {"this_property": ["r²SCAN DFPT Γ-point phonons, permittivity and Born charges with their ground state (20 atoms, 48 k-points, 96-point k-mesh for the field's response in a reduced basis): 12 min on 16 vCPUs (Intel Xeon)."]}}